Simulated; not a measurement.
{"formula": "Rb2SnTeS5", "space_group": "Cmc2_1", "property": "relaxed structure and formation energy", "method": {"name": "r²SCAN+rVV10", "program": "dft"}, "notes": ["A learned potential took the relaxation's first steps, and DFT finished it. No distortion of lower symmetry was looked for, except any that an order of spins or orbitals brings, so the crystal may be unstable against one.", "The values with spin–orbit coupling rest on a further run, with no atom moved. All the others leave it out.", "The hull is built from a list of measured and predicted phases of these elements, in the same method. Most of those were relaxed by a learned potential and then loosely by DFT, which in a few left the potential's cell as it was.", "A label such as Rb1 counts that element's sites, in the structure's order.", "The formation energy is relative to bcc Rb, grey Sn, trigonal Te and orthorhombic S₈.", "Our list of phases has no other structure of this formula, so none was compared.", "The gap in r²SCAN+rVV10 is typically 20 to 30% too narrow, by our tests."], "structure": {"cell": {"a": 3.926, "b": 19.258, "c": 13.883}, "sites": [["Rb", "4a", 0, 0.109, 0], ["Rb", "4a", 0, 0.136, 0.371], ["Sn", "4a", 0, 0.438, 0.2458], ["Te", "4a", 0, 0.2221, 0.6487], ["S", "4a", 0, 0.0455, 0.6378], ["S", "4a", 0, 0.2784, 0.0248], ["S", "4a", 0, 0.3157, 0.2915], ["S", "4a", 0, 0.339, 0.683], ["S", "4a", 0, 0.5021, 0.3862]], "relaxed_in": "r²SCAN+rVV10", "before_relaxation": {"source": "a calculated one from the Alexandria database", "space_group": "Cmc2_1", "cell": {"a": 3.982, "b": 19.663, "c": 14.516}, "sites": [["Rb", "4a", 0, 0.108, 0], ["Rb", "4a", 0, 0.1338, 0.3593], ["Sn", "4a", 0, 0.4365, 0.2423], ["Te", "4a", 0, 0.2199, 0.6375], ["S", "4a", 0, 0.0441, 0.6396], ["S", "4a", 0, 0.2785, 0.0177], ["S", "4a", 0, 0.3143, 0.2739], ["S", "4a", 0, 0.3351, 0.6744], ["S", "4a", 0, 0.4979, 0.3796]]}}, "values": {"formation_energy_eV_per_atom": -0.734, "energy_above_hull_meV_per_atom": 34, "cohesive_energy_eV_per_atom": 3.29, "band_gap_eV": 1.25, "gap_is_direct": true, "least_direct_gap_eV": 1.25, "density_g_per_cm3": 3.66, "volume_Å3_per_atom": 29.15, "magnetic_order": "none", "formation_energy_with_spin_orbit_eV_per_atom": -0.728, "band_gap_with_spin_orbit_eV": 1.24, "least_direct_gap_with_spin_orbit_eV": 1.24, "dimensions_of_bonding": 3, "is_polar": true, "nearest_neighbours_Å": {"Te–S": 2.3, "Sn–S": 2.31, "Rb–S": 3.25}, "neighbours": {"Rb1": "8 S at 3.28 to 3.79 Å", "Rb2": "8 S (7 at 3.25 to 3.63 and 1 at 4.09 Å) and 2 Rb at 3.93 Å [1 more S at 4.76 Å]", "Sn": "4 S (1 at 2.31, 1 at 2.44 and 2 at 2.49 Å) [SnS₄ tetrahedron, angles 104 to 116°]", "Te": "5 S (1 at 2.30, 2 at 2.61 and 2 at 2.88 Å)", "S1": "2 Sn at 2.49 Å (104° apart) and 2 Rb at 3.54 and 4.09 Å", "S2": "2 Te at 2.61 Å (98° apart) and 3 Rb (1 at 3.28 and 2 at 3.34 Å)", "S3": "1 Sn at 2.44 Å, 2 Te at 2.88 Å and 3 Rb (1 at 3.63 and 2 at 3.79 Å)", "S4": "1 Te at 2.30 Å and 4 Rb (2 at 3.30 and 2 at 3.36 Å)", "S5": "1 Sn at 2.31 Å and 4 Rb (2 at 3.25 and 2 at 3.30 Å)"}, "shortest_distances_of_other_pairs_Å": {"Sn–Sn": 3.93, "Rb–Te": 4.2}, "lowest_mixture_of_other_formulas": [{"formula": "RbSnS4", "space_group": "P2_1/c", "share_of_atoms": 0.444, "formation_energy_eV_per_atom": -0.714, "structure_is_from": "the Materials Project"}, {"formula": "Rb2TeS3", "space_group": "P2_1/c", "share_of_atoms": 0.333, "formation_energy_eV_per_atom": -0.882, "structure_is_by_analogy": true}, {"formula": "Rb2Sn2S5", "space_group": "C2/c", "share_of_atoms": 0.167, "formation_energy_eV_per_atom": -0.938, "structure_is_by_analogy": true}, {"formula": "Te", "share_of_atoms": 0.056}], "energy_above_that_mixture_meV_per_atom": 34}, "notes_on_the_results": {"notes": ["Through its 4 S, Sn shares corners with 2 Sn (Sn–S–Sn 104°) and 2 Te. Through its 5 S, Te shares edges with 2 Te, and corners with 2 Sn. That count leaves out Rb.", "No moments survive from a start with parallel spins.", "The band gap is direct, at Γ. The valence bands are as high at the zone-boundary point k = (0, 1, 0), to within 0.01 eV. Here k is in the reciprocal axes of the conventional cell."], "on_the_method": {"known_error": "On compounds with a large volume per atom in our tests, it missed measured formation enthalpies by 0.06 eV per atom and volumes by 1.7% on average. Its competing phases and elements may have used any of our builds. Put on one zero, their energies agreed within 0.13 meV per atom in nine of ten, but about one magnetic run in fifty ended in another state."}}, "run_times": {"relaxation_and_ground_state": ["The learned potential PET-MAD, first guess at the structure, which DFT may not use (18 atoms): 16 s on 4 vCPUs (Intel Xeon).", "r²SCAN+rVV10 single point, 2 runs (18 atoms): 10 s (10 k-points) and 25 s (20 k-points, spin-polarised) on 4 vCPUs.", "r²SCAN+rVV10 single point (18 atoms, 80 k-points): 10 s on 16 vCPUs (AMD EPYC).", "r²SCAN+rVV10 relaxation (18 atoms, 20 k-points, 9 steps): 25 s on 16 vCPUs (AMD EPYC).", "r²SCAN+rVV10 single point with band energies, 2 runs (18 atoms, 20 k-points): 12 s (bands at 18 k-points) and 18 s (bands at 66 k-points) on 16 vCPUs (Intel Xeon).", "r²SCAN+rVV10+SOC single point with band energies (18 atoms, 10 k-points, bands at 7 k-points): 19 s on 16 vCPUs (Intel Xeon).", "Together these used 26 vCPU-minutes."]}}